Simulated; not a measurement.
{"formula": "V4CP2N", "space_group": "P-3m1", "property": "Bader charges", "method": {"name": "r²SCAN, with Bader's analysis of the density", "program": "our DFT code", "known_error": "In our tests on over 100 crystals, our DFT code's and VASP's mean charges of an element differed by 0.01 e in the median, and by about 0.3 e at most, in perchlorates, where our DFT code's match a calculation with all the electrons."}, "notes": ["A Bader charge is not an oxidation state: in a salt it's usually smaller, and in an alloy it also counts how the atoms share the space.", "Our own script averages the atoms' charges, and gives any maximum of the density on a bond between two like atoms of a non-metal or metalloid to those atoms.", "Electrons between the atoms, as in an electride, count as an atom's unless the density has a maximum there."], "structure": {"cell": {"a": 3.06, "c": 10.815}, "sites": [["V", "2d", "1/3", "2/3", 0.0981], ["V", "2d", "1/3", "2/3", 0.4055], ["C", "1a", 0, 0, 0], ["P", "2d", "1/3", "2/3", 0.7488], ["N", "1b", 0, 0, 0.5]], "relaxed_in": "r²SCAN", "starting_structure": "a calculated one from the Open Quantum Materials Database"}, "values": {"mean_charges_e": {"V": 1.4, "C": -1.72, "P": -1.08, "N": -1.7}, "mean_basin_volumes_Å3": {"V": 8.3, "C": 10.9, "P": 16.8, "N": 10.1}}, "ground_state": {"method": "r²SCAN", "program": "our DFT code", "energy_above_hull_meV_per_atom": 78, "magnetic_order": "none"}, "run_times": {"this_property": ["Our DFT code, r²SCAN single point with Bader charges (8 atoms, 1,280 k-points): 19 s on 4 vCPUs (AMD EPYC)."]}}